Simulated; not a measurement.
{"material": "TiCu₂Al on SiGe(110)", "family": "metallic compounds on silicon and germanium", "design": {"semiconductor": "SiGe", "face": "(110)", "contact": "TiCu2Al"}, "name": "TiCu₂Al on SiGe(110)", "semiconductor": "SiGe", "semiconductor_face": "(110)", "contact": "TiCu2Al", "contact_structure": "relaxed from COD 1541231", "contact_space_group": "Fm-3m", "spin": "none, so any magnetic order is left out", "terminating_element": null, "segregated_element": null, "method": "Periodic cells of alternating semiconductor and contact, each with two interfaces and its own orientation of the contact, which takes the strain. The learned potential PET-MAD chose each cell's endings and arrangement. Our DFT code then relaxed all but the semiconductor's middle in r²SCAN (PAW, 480 eV). A barrier joins r²SCAN's Fermi level to the bulk's HSE06 band edges through the electrostatic potential in that middle, with spin–orbit coupling in the valence edge. It and the interface energy are means of the cell's two interfaces. The interface energy is against the bulk semiconductor and the strained contact, whose strain energy is the learned potential's, at the chemical potentials given, which are in the middle of any range that is left free, and against the pure element for any added atoms. That with no reservoir has each cell at the potentials that favour it least, of those that the two crystals allow. A relaxation has settled once its forces are under 0.12 eV/Å and the next step promises under 0.03 eV, or once they are under 0.35 eV/Å and two steps have gained under 0.03 eV.", "check_against_measurements": {"summary": "This method failed its comparison with measurements on such contacts. Against published barriers of 12 compound contacts on Si and Ge, half of them sputtered nitrides and most with one reading, it was 0.30 eV off (root mean square). The difference between two contacts was 0.36 eV off, which is worse than the 0.26 eV of predicting none, and had the right sign in only 7 of 18 pairs that differ by 0.2 eV or more. Three of the nitrides, including the worst miss, had an amorphous layer at the interface, which the calculation lacks, but it fails without them too. SiGe and interface energies are unchecked. So these values are this method's, and aren't known to be a real contact's.", "properties": {}}, "notes": ["with one cell, the barrier is that of the arrangement found, and another search could give a different one", "every interface is clean and at 0 K; the search lets the outer 3 to 4 Å of each crystal mix, which for a reactive metal can take up most or all of the contact, as that may be only 11 Å thick", "the search is short and can miss the lowest arrangement, and the barriers have no image lowering or band bending", "the k-mesh is shifted to leave out the zone's centre, so states at a band's very edge aren't sampled; a negative barrier means that the Fermi level lies in the band, and its size is rough", "VASP supplied the band edges' small steps from the k-mesh to the true extrema, and the spin–orbit shift", "SiGe is an ordered crystal, which stands for the alloy with equal parts"], "electron_barrier_eV": 0.63, "hole_barrier_eV": 0.4, "hse06_band_gap_eV": 1.03, "interface_energy_J_per_m2": 1.02, "interface_energy_with_no_reservoir_J_per_m2": 1.44, "values_are": "means over the cells", "cells_without_a_result": 0, "barrier_standard_error_eV": 0.14, "barrier_standard_error_is": "from the 0.14 eV by which such a contact's cells usually scatter", "chemical_potentials_against_the_elements_eV": {"Si": 0.01, "Ge": 0.01, "Ti": -0.46, "Cu": -0.22, "Al": -0.46}, "cells": [{"contact_face": "(100)", "contact_strains_percent": [3.6, -2.3], "area_angstrom2": 108.7, "formula": "Al30Cu48Ge65Si64Ti33", "electron_barrier_eV": 0.63, "hole_barrier_eV": 0.4, "interface_energy_J_per_m2": 1.02, "rough_electron_barriers_at_the_semiconductors_upper_and_lower_faces_from_the_field_in_its_middle_eV": [0.74, 0.53], "k_mesh": [4, 2, 1], "largest_force_eV_per_angstrom": 0.035, "relaxation_settled": true, "thickest_mixed_layer_angstrom": 0.8, "contact_atoms": 111, "contact_atoms_over_3.6_angstrom_from_the_semiconductors": 69, "structure_from_the_learned_potential": {"lattice_angstrom": [[-7.841, 5.545, 0.0], [-3.921, -11.089, 0.0], [-1.773, -2.083, 39.344]], "species": ["Ti", "Ti", "Ti", "Ti", "Ti", "Al", "Al", "Al", "Al", "Ti", "Al", "Al", "Cu", "Cu", "Cu", "Cu", "Cu", "Cu", "Cu", "Cu", "Cu", "Cu", "Cu", "Cu", "Al", "Al", "Al", "Al", "Al", "Al", "Ti", "Ti", "Ti", "Ti", "Ti", "Ti", "Si", "Si", "Ge", "Si", "Ge", "Si", "Ge", "Ge", "Ti", "Ge", "Si", "Ti", "Ge", "Ge", "Si", "Si", "Si", "Si", "Ge", "Si", "Ge", "Ge", "Si", "Ge", "Si", "Ge", "Ge", "Si", "Si", "Ge", "Ge", "Si", "Si", "Si", "Si", "Si", "Si", "Ge", "Ge", "Ge", "Ge", "Ge", "Si", "Si", "Si", "Si", "Si", "Ge", "Ge", "Ge", "Ge", "Ge", "Si", "Si", "Si", "Si", "Si", "Ge", "Ge", "Ge", "Ge", "Ge", "Si", "Si", "Si", "Si", "Si", "Ge", "Ge", "Ge", "Ge", "Ge", "Si", "Si", "Si", "Si", "Si", "Ge", "Ge", "Ge", "Ge", "Ge", "Si", "Si", "Si", "Si", "Si", "Ge", "Ge", "Ge", "Ge", "Ge", "Si", "Si", "Si", "Si", "Si", "Ge", "Ge", "Ge", "Ge", "Ge", "Ge", "Ge", "Si", "Si", "Ge", "Ge", "Ge", "Si", "Si", "Si", "Si", "Ge", "Si", "Si", "Si", "Ge", "Ge", "Si", "Ge", "Ge", "Ge", "Ge", "Ge", "Ti", "Si", "Si", "Si", "Ge", "Ge", "Si", "Ti", "Ti", "Ti", "Ti", "Ti", "Ti", "Al", "Al", "Al", "Al", "Al", "Al", "Cu", "Cu", "Cu", "Cu", "Cu", "Cu", "Cu", "Cu", "Cu", "Cu", "Cu", "Cu", "Al", "Ti", "Al", "Al", "Al", "Ti", "Ti", "Ti", "Ti", "Al", "Al", "Ti", "Cu", "Cu", "Cu", "Cu", "Cu", "Cu", "Cu", "Cu", "Cu", "Cu", "Cu", "Cu", "Ti", "Ti", "Ti", "Ti", "Ti", "Ti", "Al", "Al", "Al", "Al", "Al", "Al", "Cu", "Cu", "Cu", "Cu", "Cu", "Cu", "Cu", "Cu", "Cu", "Cu", "Cu", "Cu"], "cartesian_positions_angstrom": [[-3.118, -2.131, -16.866], [-7.041, -3.99, -16.858], [-11.009, -5.795, -16.86], [-5.08, 1.56, -16.856], [-9.005, -0.273, -16.844], [-6.089, -1.189, -16.861], [-8.04, -6.754, -16.844], [-8.042, 2.487, -16.846], [-4.136, -4.916, -16.827], [-5.082, -7.668, -16.8], [-2.124, 0.668, -16.816], [-10.004, -3.044, -16.808], [-6.067, 3.384, -15.468], [-5.08, -3.005, -15.449], [-4.121, -0.292, -15.45], [-2.162, -3.983, -15.409], [-9.017, -4.901, -15.4], [-8.028, -2.115, -15.396], [-1.197, -1.214, -15.387], [-7.084, -8.596, -15.377], [-3.071, -6.725, -15.359], [-7.028, 0.648, -15.351], [-6.196, -5.887, -15.295], [-4.049, -9.463, -15.213], [-7.096, -4.029, -14.034], [-10.887, -5.882, -14.055], [-5.083, -7.576, -13.928], [-3.136, -2.135, -13.916], [-8.952, -0.197, -13.886], [-5.15, 1.513, -13.851], [-4.213, -4.804, -13.816], [-7.988, 2.523, -13.782], [-6.035, -1.252, -13.759], [-2.213, 0.638, -13.771], [-8.145, -6.936, -13.675], [-9.853, -2.898, -13.594], [-4.03, -9.639, -12.545], [-2.166, -3.918, -12.381], [-4.109, -0.383, -12.25], [-5.586, -3.222, -12.104], [-3.431, -6.616, -12.056], [-6.077, 3.068, -11.955], [-0.614, -1.158, -11.936], [-6.421, -8.432, -11.869], [-6.279, -5.711, -11.881], [-7.708, -1.23, -11.8], [-8.11, -3.553, -11.77], [-9.643, -5.424, -11.662], [-2.019, -4.206, -9.927], [-5.918, 1.572, -9.928], [-3.986, 0.122, -9.895], [-0.004, 0.03, -9.896], [-7.825, 0.079, -9.811], [-3.876, -5.728, -9.809], [-5.743, -4.189, -9.765], [-7.764, -5.727, -9.78], [-1.993, 1.44, -9.739], [-9.628, -4.138, -9.579], [-1.984, -2.754, -7.975], [-3.932, -1.342, -7.948], [-5.901, 2.791, -7.872], [-7.799, -1.339, -7.861], [-7.857, 4.177, -7.901], [-5.859, -2.758, -7.861], [-5.876, -8.354, -7.762], [-3.925, -6.985, -7.789], [-7.82, -6.988, -7.77], [-9.754, -2.726, -7.732], [-3.938, -0.018, -5.913], [-7.828, -5.549, -5.868], [-0.007, -0.028, -5.899], [-3.902, -5.528, -5.883], [-7.836, 0.021, -5.88], [-5.871, -4.156, -5.892], [-5.881, 1.404, -5.899], [-1.956, -4.115, -5.942], [-1.961, 1.342, -5.84], [-9.795, -4.19, -5.842], [-5.881, -8.317, -3.921], [-5.881, -2.772, -3.921], [-9.802, -2.772, -3.921], [-1.96, -2.772, -3.921], [-5.881, 2.772, -3.921], [-3.921, -1.386, -3.921], [-7.841, -6.931, -3.921], [-7.841, 4.158, -3.921], [-3.921, -6.931, -3.921], [-7.841, -1.386, -3.921], [-3.921, -5.545, -1.96], [-3.921, 0.0, -1.96], [-7.841, 0.0, -1.96], [-11.762, -5.545, -1.96], [-7.841, -5.545, -1.96], [-1.96, 1.386, -1.96], [-5.881, -4.158, -1.96], [-9.802, -4.158, -1.96], [-1.96, -4.158, -1.96], [-5.881, 1.386, -1.96], [-1.96, -2.772, 0.0], [-5.881, -8.317, 0.0], [-5.881, 2.772, 0.0], [-9.802, -2.772, 0.0], [-5.881, -2.772, 0.0], [-3.921, -6.931, 0.0], [-3.921, -1.386, 0.0], [-7.841, -1.386, 0.0], [-7.841, 4.158, 0.0], [-7.841, -6.931, 0.0], [-11.762, -5.545, 1.96], [-3.921, -5.545, 1.96], [-7.841, -5.545, 1.96], [-7.841, 0.0, 1.96], [-3.921, 0.0, 1.96], [-1.96, -4.158, 1.96], [-1.96, 1.386, 1.96], [-5.881, 1.386, 1.96], [-9.802, -4.158, 1.96], [-5.881, -4.158, 1.96], [-9.802, -2.772, 3.921], [-1.96, -2.772, 3.921], [-5.881, -2.772, 3.921], [-5.881, 2.772, 3.921], [-5.881, -8.317, 3.921], [-7.841, 4.158, 3.921], [-3.921, -6.931, 3.921], [-7.841, -6.931, 3.921], [-7.841, -1.386, 3.921], [-3.921, -1.386, 3.921], [-7.854, 0.002, 5.883], [0.017, 0.012, 5.855], [-3.935, -0.004, 5.889], [-7.842, -5.54, 5.882], [-3.931, -5.558, 5.896], [-9.793, -4.131, 5.919], [-1.983, -4.171, 5.864], [-5.881, -4.147, 5.898], [-5.882, 1.388, 5.91], [-1.958, 1.365, 5.875], [-7.846, 4.067, 7.71], [-7.838, -6.946, 7.825], [-2.0, -2.766, 7.794], [-5.861, -8.298, 7.809], [-7.854, -1.355, 7.863], [-3.935, -1.356, 7.877], [-3.911, -6.925, 7.889], [-5.903, -2.741, 7.86], [-5.874, 2.738, 7.909], [-9.795, -2.782, 7.942], [-7.884, 5.382, 9.656], [-1.99, -4.134, 9.739], [-3.888, 0.133, 9.794], [-3.97, -5.468, 9.813], [-7.79, -5.624, 9.812], [-9.829, -4.348, 9.805], [-5.768, -9.609, 9.793], [-7.83, 0.051, 9.817], [-5.92, -4.063, 9.85], [-5.898, 1.563, 10.08], [-7.763, -7.205, 11.648], [-7.394, 4.18, 11.715], [-8.23, -1.32, 11.74], [-2.053, -0.403, 11.742], [-5.921, -2.646, 11.884], [-2.436, -3.091, 11.869], [-5.172, -8.888, 12.075], [-3.977, -6.14, 12.113], [-4.644, 0.244, 12.189], [-9.854, -4.093, 12.2], [-5.749, 2.508, 12.818], [-9.661, 0.398, 13.523], [-3.955, -1.759, 13.522], [-7.859, -3.164, 13.539], [-6.017, -6.986, 13.58], [-3.957, -10.626, 13.631], [-4.997, -4.302, 13.664], [-8.825, -5.945, 13.656], [-0.947, -2.364, 13.682], [-6.783, -0.453, 13.694], [-2.947, -7.868, 13.728], [-2.927, 1.356, 13.743], [-7.612, 1.454, 14.977], [-2.042, -0.569, 15.027], [-6.748, 4.018, 15.06], [-8.009, -7.964, 15.08], [-4.907, 0.474, 15.1], [-6.92, -5.074, 15.14], [-2.948, -3.387, 15.19], [-5.931, -2.356, 15.191], [-3.901, -6.054, 15.216], [-9.788, -4.176, 15.215], [-8.856, -1.453, 15.222], [-4.869, -8.77, 15.219], [-3.928, -1.433, 16.561], [-0.953, -2.368, 16.546], [-3.932, -10.718, 16.583], [-5.936, -6.966, 16.592], [-1.911, -5.119, 16.603], [-6.88, -0.463, 16.578], [-2.93, 1.334, 16.583], [-4.921, -4.206, 16.605], [-8.835, -6.076, 16.599], [-7.847, -3.274, 16.635], [-5.878, 2.258, 16.639], [-2.949, -7.906, 16.659], [-6.874, 4.106, 18.072], [-4.894, 0.401, 18.052], [-2.927, -3.274, 18.03], [-8.808, -1.42, 18.067], [-6.88, -5.137, 18.061], [-4.922, -8.83, 18.049], [-5.891, -2.329, 18.07], [-3.936, -6.044, 18.089], [-9.802, -4.231, 18.096], [-7.844, -7.915, 18.095], [-1.966, -0.533, 18.078], [-7.846, 1.355, 18.111], [-1.97, -5.123, 19.546], [-7.843, -3.281, 19.556], [-5.89, -6.983, 19.555], [-3.933, -10.672, 19.546], [-5.885, 2.256, 19.569], [-3.921, -1.441, 19.54], [-8.828, -6.065, 19.561], [-2.942, 1.332, 19.543], [-0.988, -2.355, 19.552], [-6.856, -0.501, 19.556], [-4.906, -4.2, 19.541], [-2.95, -7.907, 19.552], [-7.861, 1.339, 21.032], [-5.87, -2.358, 21.014], [-3.929, -6.067, 21.008], [-9.816, -4.216, 21.023], [-7.839, -7.93, 21.01], [-1.973, -0.488, 20.998], [-6.86, -5.132, 21.052], [-4.91, -8.833, 21.063], [-6.877, 4.118, 21.06], [-4.877, 0.409, 21.056], [-2.951, -3.278, 21.049], [-8.828, -1.427, 21.038]]}, "structure_relaxed_in_r2scan": {"lattice_angstrom": [[-7.841, 5.545, 0.0], [-3.921, -11.089, 0.0], [-1.763, -2.029, 39.355]], "species": ["Ti", "Ti", "Ti", "Ti", "Ti", "Al", "Al", "Al", "Al", "Ti", "Al", "Al", "Cu", "Cu", "Cu", "Cu", "Cu", "Cu", "Cu", "Cu", "Cu", "Cu", "Cu", "Cu", "Al", "Al", "Al", "Al", "Al", "Al", "Ti", "Ti", "Ti", "Ti", "Ti", "Ti", "Si", "Si", "Ge", "Si", "Ge", "Si", "Ge", "Ge", "Ti", "Ge", "Si", "Ti", "Ge", "Ge", "Si", "Si", "Si", "Si", "Ge", "Si", "Ge", "Ge", "Si", "Ge", "Si", "Ge", "Ge", "Si", "Si", "Ge", "Ge", "Si", "Si", "Si", "Si", "Si", "Si", "Ge", "Ge", "Ge", "Ge", "Ge", "Si", "Si", "Si", "Si", "Si", "Ge", "Ge", "Ge", "Ge", "Ge", "Si", "Si", "Si", "Si", "Si", "Ge", "Ge", "Ge", "Ge", "Ge", "Si", "Si", "Si", "Si", "Si", "Ge", "Ge", "Ge", "Ge", "Ge", "Si", "Si", "Si", "Si", "Si", "Ge", "Ge", "Ge", "Ge", "Ge", "Si", "Si", "Si", "Si", "Si", "Ge", "Ge", "Ge", "Ge", "Ge", "Si", "Si", "Si", "Si", "Si", "Ge", "Ge", "Ge", "Ge", "Ge", "Ge", "Ge", "Si", "Si", "Ge", "Ge", "Ge", "Si", "Si", "Si", "Si", "Ge", "Si", "Si", "Si", "Ge", "Ge", "Si", "Ge", "Ge", "Ge", "Ge", "Ge", "Ti", "Si", "Si", "Si", "Ge", "Ge", "Si", "Ti", "Ti", "Ti", "Ti", "Ti", "Ti", "Al", "Al", "Al", "Al", "Al", "Al", "Cu", "Cu", "Cu", "Cu", "Cu", "Cu", "Cu", "Cu", "Cu", "Cu", "Cu", "Cu", "Al", "Ti", "Al", "Al", "Al", "Ti", "Ti", "Ti", "Ti", "Al", "Al", "Ti", "Cu", "Cu", "Cu", "Cu", "Cu", "Cu", "Cu", "Cu", "Cu", "Cu", "Cu", "Cu", "Ti", "Ti", "Ti", "Ti", "Ti", "Ti", "Al", "Al", "Al", "Al", "Al", "Al", "Cu", "Cu", "Cu", "Cu", "Cu", "Cu", "Cu", "Cu", "Cu", "Cu", "Cu", "Cu"], "cartesian_positions_angstrom": [[-3.16, -2.175, -16.818], [-7.057, -4.008, -16.802], [-11.028, -5.832, -16.851], [-5.103, 1.513, -16.824], [-8.974, -0.332, -16.786], [-6.088, -1.242, -16.795], [-8.048, -6.778, -16.792], [-8.025, 2.448, -16.798], [-4.132, -4.961, -16.782], [-5.084, -7.704, -16.778], [-2.107, 0.63, -16.781], [-9.988, -3.106, -16.743], [-6.049, 3.357, -15.429], [-5.111, -3.116, -15.357], [-4.097, -0.308, -15.422], [-2.133, -4.0, -15.398], [-9.034, -4.968, -15.274], [-8.016, -2.175, -15.29], [-1.229, -1.263, -15.367], [-7.106, -8.674, -15.358], [-3.063, -6.772, -15.324], [-7.037, 0.611, -15.282], [-6.185, -5.861, -15.262], [-4.031, -9.475, -15.149], [-7.197, -4.151, -13.842], [-10.942, -5.91, -14.078], [-5.132, -7.604, -13.938], [-3.138, -2.175, -13.892], [-8.962, -0.19, -13.832], [-5.158, 1.432, -13.814], [-4.132, -4.917, -13.766], [-7.973, 2.532, -13.691], [-6.054, -1.342, -13.689], [-2.213, 0.616, -13.703], [-8.08, -7.039, -13.614], [-9.884, -2.844, -13.484], [-4.014, -9.619, -12.546], [-2.154, -3.914, -12.351], [-4.096, -0.433, -12.208], [-5.424, -3.299, -12.187], [-3.621, -6.828, -11.924], [-5.908, 3.005, -11.899], [-0.314, -1.226, -11.839], [-6.363, -8.439, -11.822], [-6.19, -5.765, -11.771], [-7.721, -1.133, -11.747], [-8.058, -3.422, -11.557], [-9.503, -5.385, -11.806], [-2.061, -4.174, -9.908], [-5.878, 1.564, -9.883], [-3.986, 0.067, -9.848], [0.007, 0.065, -9.848], [-7.851, 0.146, -9.767], [-3.908, -5.711, -9.767], [-5.805, -4.149, -9.758], [-7.784, -5.703, -9.748], [-2.011, 1.414, -9.716], [-9.642, -4.175, -9.6], [-1.995, -2.748, -7.946], [-3.939, -1.352, -7.902], [-5.888, 2.797, -7.842], [-7.819, -1.325, -7.864], [-7.852, 4.173, -7.886], [-5.878, -2.736, -7.836], [-5.878, -8.364, -7.743], [-3.937, -6.989, -7.776], [-7.808, -6.987, -7.761], [-9.768, -2.726, -7.752], [-3.94, -0.009, -5.895], [-7.826, -5.548, -5.866], [-0.004, -0.02, -5.892], [-3.905, -5.531, -5.876], [-7.843, 0.017, -5.875], [-5.874, -4.158, -5.888], [-5.889, 1.4, -5.89], [-1.96, -4.123, -5.933], [-1.964, 1.337, -5.828], [-9.793, -4.183, -5.855], [-5.881, -8.317, -3.921], [-5.881, -2.772, -3.921], [-9.802, -2.772, -3.921], [-1.96, -2.772, -3.921], [-5.881, 2.772, -3.921], [-3.921, -1.386, -3.921], [-7.841, -6.931, -3.921], [-7.841, 4.158, -3.921], [-3.921, -6.931, -3.921], [-7.841, -1.386, -3.921], [-3.921, -5.545, -1.96], [-3.921, 0.0, -1.96], [-7.841, 0.0, -1.96], [-11.762, -5.545, -1.96], [-7.841, -5.545, -1.96], [-1.96, 1.386, -1.96], [-5.881, -4.158, -1.96], [-9.802, -4.158, -1.96], [-1.96, -4.158, -1.96], [-5.881, 1.386, -1.96], [-1.96, -2.772, 0.0], [-5.881, -8.317, 0.0], [-5.881, 2.772, 0.0], [-9.802, -2.772, 0.0], [-5.881, -2.772, 0.0], [-3.921, -6.931, 0.0], [-3.921, -1.386, 0.0], [-7.841, -1.386, 0.0], [-7.841, 4.158, 0.0], [-7.841, -6.931, 0.0], [-11.762, -5.545, 1.96], [-3.921, -5.545, 1.96], [-7.841, -5.545, 1.96], [-7.841, 0.0, 1.96], [-3.921, 0.0, 1.96], [-1.96, -4.158, 1.96], [-1.96, 1.386, 1.96], [-5.881, 1.386, 1.96], [-9.802, -4.158, 1.96], [-5.881, -4.158, 1.96], [-9.802, -2.772, 3.921], [-1.96, -2.772, 3.921], [-5.881, -2.772, 3.921], [-5.881, 2.772, 3.921], [-5.881, -8.317, 3.921], [-7.841, 4.158, 3.921], [-3.921, -6.931, 3.921], [-7.841, -6.931, 3.921], [-7.841, -1.386, 3.921], [-3.921, -1.386, 3.921], [-7.844, 0.0, 5.878], [0.011, 0.023, 5.841], [-3.927, -0.008, 5.886], [-7.84, -5.533, 5.873], [-3.922, -5.557, 5.892], [-9.796, -4.133, 5.916], [-1.974, -4.176, 5.857], [-5.875, -4.157, 5.889], [-5.876, 1.387, 5.908], [-1.963, 1.371, 5.865], [-7.854, 4.104, 7.705], [-7.841, -6.917, 7.827], [-1.979, -2.774, 7.787], [-5.871, -8.274, 7.776], [-7.837, -1.371, 7.846], [-3.93, -1.383, 7.857], [-3.912, -6.921, 7.889], [-5.893, -2.759, 7.845], [-5.885, 2.774, 7.879], [-9.794, -2.771, 7.928], [-7.86, 5.423, 9.644], [-1.939, -4.185, 9.708], [-3.943, 0.144, 9.725], [-3.949, -5.473, 9.818], [-7.781, -5.587, 9.818], [-9.816, -4.299, 9.827], [-5.801, -9.638, 9.722], [-7.773, 0.032, 9.788], [-5.892, -4.049, 9.865], [-5.901, 1.611, 10.028], [-7.778, -7.184, 11.636], [-7.614, 4.018, 11.599], [-8.166, -1.302, 11.753], [-2.098, -0.373, 11.664], [-5.827, -2.659, 11.908], [-2.168, -3.0, 11.776], [-5.303, -8.886, 12.006], [-3.885, -6.046, 12.161], [-4.654, 0.202, 12.146], [-9.849, -4.072, 12.231], [-5.806, 2.479, 12.683], [-9.592, 0.473, 13.528], [-3.872, -1.744, 13.517], [-7.821, -3.129, 13.528], [-5.973, -7.013, 13.538], [-4.016, -10.606, 13.567], [-5.012, -4.297, 13.684], [-8.839, -5.937, 13.633], [-0.938, -2.313, 13.767], [-6.75, -0.422, 13.705], [-2.942, -7.852, 13.729], [-2.965, 1.359, 13.737], [-7.529, 1.498, 14.972], [-2.048, -0.514, 15.048], [-6.73, 4.041, 15.049], [-8.06, -7.957, 15.032], [-4.912, 0.494, 15.142], [-6.932, -5.097, 15.102], [-2.981, -3.409, 15.202], [-5.874, -2.306, 15.176], [-3.847, -6.02, 15.248], [-9.82, -4.194, 15.214], [-8.879, -1.448, 15.213], [-4.825, -8.78, 15.217], [-3.92, -1.417, 16.574], [-0.964, -2.382, 16.557], [-3.928, -10.726, 16.572], [-5.927, -6.959, 16.568], [-1.884, -5.111, 16.62], [-6.893, -0.451, 16.582], [-2.923, 1.377, 16.585], [-4.953, -4.198, 16.606], [-8.814, -6.069, 16.604], [-7.836, -3.271, 16.614], [-5.87, 2.287, 16.677], [-2.931, -7.897, 16.672], [-6.882, 4.121, 18.086], [-4.882, 0.414, 18.047], [-2.953, -3.268, 18.035], [-8.795, -1.426, 18.083], [-6.882, -5.141, 18.079], [-4.913, -8.823, 18.031], [-5.885, -2.314, 18.078], [-3.927, -6.027, 18.085], [-9.795, -4.224, 18.101], [-7.83, -7.89, 18.125], [-1.963, -0.515, 18.078], [-7.835, 1.373, 18.141], [-1.966, -5.114, 19.578], [-7.834, -3.278, 19.592], [-5.872, -6.985, 19.584], [-3.939, -10.653, 19.583], [-5.873, 2.269, 19.611], [-3.915, -1.421, 19.575], [-8.834, -6.052, 19.588], [-2.94, 1.353, 19.572], [-1.0, -2.344, 19.579], [-6.84, -0.494, 19.581], [-4.91, -4.197, 19.572], [-2.947, -7.894, 19.581], [-7.85, 1.349, 21.071], [-5.854, -2.342, 21.07], [-3.917, -6.058, 21.082], [-9.819, -4.209, 21.062], [-7.835, -7.895, 21.063], [-1.967, -0.456, 21.03], [-6.868, -5.138, 21.096], [-4.872, -8.82, 21.137], [-6.871, 4.133, 21.092], [-4.882, 0.421, 21.123], [-2.974, -3.291, 21.098], [-8.825, -1.42, 21.072]]}}], "notes_on_the_results": {"notes": ["the search could add or remove atoms at the chemical potentials given, as if from a reservoir, and the interface energy includes what that gained; had the two crystals been their only source, with pure elements left over, the same cells would give 1.44 J/m², or less if those elements reacted in turn"]}, "run_times": ["structure search with the learned potential PET-MAD (240 atoms): 1,269 s on 16 vCPUs (AMD EPYC).", "r²SCAN relaxation in our DFT code (240 atoms): 986 s on 60 vCPUs (Intel Xeon).", "r²SCAN single point in our DFT code (240 atoms): 639 s on 60 vCPUs (AMD EPYC)."]}